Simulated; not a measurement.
{"formula": "Tl2HgO2", "space_group": "P2_1/c", "property": "orbital make-up of the electronic states", "method": {"name": "r²SCAN+rVV10, with Löwdin's projections of the states", "program": "our DFT code", "known_error": "In our tests on 61 crystals, our DFT code and VASP agreed within 0.05 eV on a centre and 1 point on a share nine times in ten, but another choice of orbitals often changes a share by 10 to 60% of itself, and typically moves a centre by 0.1 eV, or by 0.3 for an early metal's d and 0.7 for a metal's p."}, "notes": ["Our DFT code projects the states on free atoms' orbitals, made orthogonal by Löwdin's method, and our own script averages over energy, so counts and shares are approximate.", "A shell's centre is the mean energy of the middle 80% of its filled states, over all its element's atoms, and its marks are the means around their 10% and 90% points. Its count includes its share of the bonds, so a formally empty shell has one too.", "What a shell has below the lowest energy that is counted, as in the 2s bands of N, O and F, is left out, so its count can be short.", "Energies are from the valence-band top, and states are counted down to −12 eV, or −17 for Tl 6s and Hg 5d. A shell may have gaps between its marks, so its centre is a mean and needn't be a level. Weight in a distant band can pull a mark far out, and the centre too.", "The shares of the highest filled and the lowest empty state are means over any states that are degenerate with them. Those within 0.3 eV can differ, since a flatter band nearby can outweigh that state.", "The rest of the states lies in shells that aren't named, such as most elements' outer s, or in no orbital, as between the atoms. Most metals' empty p shells aren't projected on, so their neighbours' counts and shares take in part of that weight.", "These states are calculated without spin–orbit coupling, which would split Hg 5d and Tl 6p.", "The remaining notes are on the crystal's structure and ground state.", "The gap in r²SCAN+rVV10 is typically 20 to 30% too narrow, by our tests."], "structure": {"cell": {"a": 10.464, "b": 6.043, "c": 6.906, "beta": 104.77}, "sites": [["Tl", "4e", 0.0936, 0.2381, 0.4649], ["Tl", "4e", 0.421, 0.2605, 0.3746], ["Hg", "4e", 0.2404, 0.7452, 0.3335], ["O", "4e", 0.0664, 0.6255, 0.352], ["O", "4e", 0.4148, 0.6372, 0.815]], "relaxed_in": "r²SCAN+rVV10", "starting_structure": "a calculated one from the Alexandria database"}, "values": {"filled_shells": {"Tl 6s": {"electrons_per_atom": 1.6, "centre_eV": -3.68, "lower_mark_eV": -6.5, "upper_mark_eV": -0.3}, "Tl 6p": {"electrons_per_atom": 0.9, "centre_eV": -2.99, "lower_mark_eV": -6.6, "upper_mark_eV": -0.5}, "Hg 5d": {"electrons_per_atom": 9.6, "centre_eV": -6.67, "lower_mark_eV": -7.3, "upper_mark_eV": -4.9}, "O 2p": {"electrons_per_atom": 5.0, "centre_eV": -2.66, "lower_mark_eV": -6.5, "upper_mark_eV": -0.7}}, "shares_within_0.3_eV_of_the_valence_band_top_percent": {"O 2p": 50, "Tl 6s": 33, "Tl 6p": 12, "Hg 5d": 3, "the rest": 3}, "shares_within_0.3_eV_of_the_conduction_band_bottom_percent": {"Tl 6p": 62, "O 2p": 13, "Hg 5d": 6, "Tl 6s": 3, "the rest": 16}, "shares_of_the_highest_filled_state_percent": {"O 2p": 51, "Tl 6s": 36, "Tl 6p": 9, "Hg 5d": 2, "the rest": 2}, "shares_of_the_lowest_empty_state_percent": {"Tl 6p": 66, "O 2p": 10, "Hg 5d": 6, "Tl 6s": 1, "the rest": 17}}, "ground_state": {"method": "r²SCAN+rVV10", "program": "our DFT code", "energy_above_hull_meV_per_atom": 30, "magnetic_order": "none"}, "notes_on_the_results": {"notes": ["The remaining notes are on the crystal's structure and ground state.", "The crystal lies 30 meV per atom above another structure of this formula, one built by analogy with a form of K₂HgO₂, in space group C2/m."]}, "run_times": {"this_property": ["Our DFT code, r²SCAN+rVV10 single point with density of states (20 atoms, 48 k-points, 486-point k-mesh for the density of states): 44 s on 16 vCPUs (Intel Xeon)."]}}